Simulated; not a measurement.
{"formula": "PbHfO3", "space_group": "Pm-3m", "property": "relaxed structure and formation energy", "method": {"name": "r²SCAN", "program": "dft", "known_error": "On oxides and halides in our tests, it missed measured formation enthalpies by 0.07 eV per atom and volumes by 1% on average. Its competing phases and elements may have used any of our builds. Put on one zero, their energies agreed within 0.13 meV per atom in nine of ten, but about one magnetic run in fifty ended in another state."}, "notes": ["A learned potential took the relaxation's first steps, and DFT finished it. No distortion of lower symmetry was looked for, except any that an order of spins or orbitals brings, so the crystal may be unstable against one.", "The values with spin–orbit coupling rest on a further run, with no atom moved. All the others leave it out. In our tests on four compounds of Pb, formation energies lay 0.12 eV per atom below measured enthalpies on average without the coupling, and 0.03 below with it.", "The hull is built from a list of measured and predicted phases of these elements, in the same method. Most of those were relaxed by a learned potential and then loosely by DFT, which in a few left the potential's cell as it was.", "In our tests the cohesive energies of 22 transition metals missed by 0.4 eV per atom on average, and a compound carries its elements' errors in proportion.", "Without spin–orbit coupling, which lowers free atoms of Tl, Pb, Bi and Po, the cohesive energy is too high.", "The formation energy is relative to fcc Pb, hcp Hf and O₂ molecules.", "A real form can lie above another if it is made at high pressure or temperature. DFT can also misrank two forms, as r²SCAN puts rutile above anatase, and hcp Co above bcc.", "The gap in r²SCAN is typically 20 to 30% too narrow, by our tests.", "With spin–orbit coupling a gap in r²SCAN is usually too narrow, so it needn't be nearer the real one than the gap without."], "structure": {"cell": {"a": 4.132}, "sites": [["Pb", "1a", 0, 0, 0], ["Hf", "1b", 0.5, 0.5, 0.5], ["O", "3c", 0, 0.5, 0.5]], "relaxed_in": "r²SCAN", "before_relaxation": {"source": "a calculated one from the Materials Project", "space_group": "Pm-3m", "cell": {"a": 4.155}, "sites": [["Pb", "1a", 0, 0, 0], ["Hf", "1b", 0.5, 0.5, 0.5], ["O", "3c", 0, 0.5, 0.5]]}}, "values": {"formation_energy_eV_per_atom": -2.719, "energy_above_hull_meV_per_atom": 61, "cohesive_energy_eV_per_atom": 6.26, "band_gap_eV": 2.91, "gap_is_direct": true, "least_direct_gap_eV": 2.91, "density_g_per_cm3": 10.21, "volume_Å3_per_atom": 14.11, "magnetic_order": "none", "formation_energy_with_spin_orbit_eV_per_atom": -2.648, "band_gap_with_spin_orbit_eV": 2.51, "least_direct_gap_with_spin_orbit_eV": 2.51, "dimensions_of_bonding": 3, "is_polar": false, "nearest_neighbours_Å": {"Hf–O": 2.07, "Pb–O": 2.92}, "neighbours": {"Pb": "12 O at 2.92 Å [PbO₁₂ cuboctahedron]", "Hf": "6 O at 2.07 Å [HfO₆ octahedron]", "O": "2 Hf at 2.07 Å (180° apart) and 4 Pb at 2.92 Å"}, "shortest_distances_of_other_pairs_Å": {"Pb–Hf": 3.58}, "lowest_mixture_of_other_formulas": [{"formula": "HfO2", "space_group": "P2_1/c", "share_of_atoms": 0.6, "formation_energy_eV_per_atom": -3.802, "structure_is_from": "the Materials Project"}, {"formula": "PbO", "space_group": "P4/nmm", "share_of_atoms": 0.4, "formation_energy_eV_per_atom": -1.248, "structure_is_from": "the Materials Project"}], "energy_above_that_mixture_meV_per_atom": 61}, "measured": ["Measured on PbHfO3 (perovskite, Pbam): band gap 3.4 eV (optical measurement).", "Measured on HfPbO3 (Pbam): volume 14.10 Å³/atom (100 K, diffraction)."], "notes_on_the_results": {"notes": ["Through its 12 O, Pb shares faces with 6 Pb and 8 Hf, and corners with 12 Pb. Through its 6 O, Hf shares faces with 8 Pb, and corners with 6 Hf (Hf–O–Hf 180°).", "Another structure of this formula, one from the Materials Project in space group Pbam, lies 42 meV per atom below the crystal. That structure has a formation energy of −2.761 eV per atom and 14.1 Å³ per atom, and is listed with 40 atoms in its primitive cell. On its own mesh of k-points, that structure's gap is 3.3 eV in r²SCAN. The Materials Project or the COD lists a sample in that space group.", "The relaxed crystal is itself among the listed phases, one from the Materials Project, and the Materials Project or the COD lists a sample in its space group.", "No moments survive from a start with parallel spins.", "The band gap is direct, at X."]}, "run_times": {"relaxation_and_ground_state": ["r²SCAN single point, 3 runs (5 atoms): from 3 s (5×5×5 k-mesh) to 4 s (9×9×9 k-mesh) on 4 vCPUs (AMD EPYC), summing to 11 s.", "r²SCAN relaxation (5 atoms, 128 k-points, 4 steps): 7 s on 4 vCPUs (Intel Xeon Platinum 8488C).", "r²SCAN single point with band energies, 2 runs (5 atoms, 128 k-points): 3 s (bands at 50 k-points) and 3 s (bands at 10 k-points) on 4 vCPUs.", "r²SCAN+SOC single point with band energies, 2 runs (5 atoms, 5×5×5 k-mesh): 4 s (with a search for the band edges over many further k-points) and 6 s (bands at 9 k-points) on 4 vCPUs.", "Together these used 2.3 vCPU-minutes."]}}